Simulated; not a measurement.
{"what": "The least recoil energy that knocks Ru off a surface, as in sputtering and in the ion step of plasma atomic layer etching", "surface": "bare Ru(10-10), then modified (added O: 24 in the cell, or 26.2 per nm²)", "kick": "It's given to the Ru atom, along the outward normal.", "series": "Other records change the material, its ending, the modifier, its coverage, the kicked atoms or the angle.", "method": "Born–Oppenheimer molecular dynamics in plane-wave PAW DFT, with r²SCAN in VASP, a cutoff of 400 eV and no dipole correction. It has a shifted 2×2 mesh, Gaussian smearing of 0.2 eV, whose free energy it follows, and the PAW files O and Ru.", "search": "The kicked atoms are given one common velocity, and the rest start still, at 0 K. Velocity Verlet moves them on VASP's forces, with no thermostat and a time step that keeps each move under about 0.1 Å. As bonds stretch, the electrons are solved again from spin-polarised starts, and a lower state is taken. A trial near the threshold then goes back to about where that state became the lower. The energy that it still gains is added to the outward motion of the kicked atoms and their ligands. A trial ends once the leading atom has turned back, or has come clear, with whatever it carries, by 2.5 Å more than the covalent radii's sum and at least 4 Å, or by 0.8 Å less once it's over the whole slab and pulled by under 0.2 eV/Å. One that does neither in 1.6 ps or 700 steps, or that nears the slab's next image, counts as not leaving. One that is clear counts as leaving if it has energy to spare. That is its kinetic energy along the normal, less the binding that remains and the numerical drift of the total energy, of which a hot molecule, or one with atoms that weren't kicked, is charged only its rise's share. The binding comes from the slab and the fragment calculated apart, each neutral and as it stands. Kicks are tried until one that takes it off and one that doesn't lie within 6%. That assumes that a stronger kick never does less, which can fail where the atom runs into others or can take them with it.", "limits": "This is one site and one direction, and counts only the first flight. What leaves is taken to be neutral, and the electrons stay in their lowest state that was found. Their total spin is free to change, which a real flight may be too quick for, and would then cost more. There are no vibrations, which would spread the threshold, and no spin–orbit coupling, which would lower it for a heavy open-shell atom. It isn't the ion energy at which sputtering begins, since an ion passes on only part of its energy, and that has to be turned outwards.", "check_against_measurements": "Three thresholds in r²SCAN were checked against electron-beam damage. A threshold's largest part is the energy to free an atom, which was checked by 24 elements' cohesive energies, without zero-point or spin–orbit terms. In r²SCAN those are a mean of 0.36 eV (6%) off, and the differences between elements 0.51 eV (25%), of which 94% have the right sign. The three thresholds meet the marks that were set beforehand, but those differences miss theirs, of 20%, so a comparison between elemental solids is rough. Ru's own cohesive energy is 6.36 eV, 5.7% under the measured one (Kittel, 2005). Its bonds to other elements weren't checked.", "slab": "Ru₆₄O₂₄, over 92 Å². The slab was cut from the bulk crystal, with 8 atomic layers. The lowest 2 are held at the bulk's places. The modified layer is the lowest, in r²SCAN+rVV10 in our DFT code, of those that learned potentials proposed after 20,094 trial structures. A plasma leaves a layer that is less ordered, and often thicker. Its lattice is r²SCAN+rVV10's, from our DFT code. Its free atoms were relaxed in r²SCAN in VASP, to a largest force of 0.04 eV/Å.", "threshold_in_r²SCAN": {"no_threshold": "The search was stopped unfinished, for want of computing time. A kick of 12.13 eV took the Ru off, as Ru. One of 10.84 eV didn't."}, "the_kicked_atoms": {"about": "In r²SCAN, before the kick. Bonds are judged by distance, up to 1.25 times the covalent radii's sum, but none is counted between a compound's cations, and only one for an H on a non-metal. Bader's charges scatter by about 0.1 e between like atoms.", "kicked_mass_Da": 101.1, "depth_of_the_Ru_under_the_highest_atom_Å": 0.27, "bonds_to_the_rest_Å": {"Ru–Ru": [2.52, 3.31, 3.33, 3.55], "Ru–O": [1.84, 1.85, 1.99, 2.09, 2.12]}, "Bader_charges_e": {"the_kicked_Ru": 1.54, "mean_of_the_atoms_that_hold_it": {"O": -0.8, "Ru": 1.56}}}, "frozen_removal_energy": {"about": "The energy to take the kicked atoms far away with every atom frozen, theirs and the slab's, as single points on the r²SCAN structure. The slab and the free atoms are each neutral, and each the lowest that a few starting spins led to. The other methods start from r²SCAN's electronic states, and only rVV10 has long-range dispersion. Nothing relaxes, so it's more than a desorption energy.", "eV": {"r²SCAN": 9.48, "r²SCAN+rVV10": 9.81, "PBEsol": 10.86, "RPBE": 8.27}, "the_methods": "agree that it costs energy", "spread_eV": 2.59, "spread_%_of_r²SCAN's": 27.3, "moments_in_r²SCAN_μB": {"free Ru": 4, "the slab that is left": 4.41}, "note": "The slab that is left has 2.7 μB in PBEsol and 2.9 μB in RPBE."}, "trials_in_r²SCAN": [{"kick_eV": 10.84, "outcome": "the Ru turned back", "after_fs": 374, "steps_calculated": 133, "highest_rise_Å": 4.07, "gained_by_changes_of_spin_state_eV": 0.25, "drift_of_the_total_energy_%_of_the_kick": -0.2}, {"kick_eV": 12.13, "outcome": "Ru leaves", "after_fs": 169, "steps_calculated": 66, "highest_rise_Å": 4.63, "kinetic_energy_along_the_normal_eV": 1.79, "binding_that_remains_eV": 0.32, "spare_eV": 1.35, "gained_by_changes_of_spin_state_eV": 0.26, "drift_of_the_total_energy_%_of_the_kick": 0.9}, {"kick_eV": 13.57, "outcome": "Ru leaves", "after_fs": 130, "steps_calculated": 57, "highest_rise_Å": 4.47, "kinetic_energy_along_the_normal_eV": 3.62, "binding_that_remains_eV": 0.25, "spare_eV": 3.39, "gained_by_changes_of_spin_state_eV": 0.03, "drift_of_the_total_energy_%_of_the_kick": -0.1}], "tests_of_the_method": {"The frozen removal energy in r²SCAN on a shifted 3×4 mesh": {"eV": 9.46, "difference_eV": -0.02, "difference_%": -0.2}}, "structure": {"about": "In Å, with atoms counted from 0.", "cell": [[10.788, 0.0, 0.0], [0.0, 8.504, 0.0], [0.0, 0.0, 24.5]], "symbols": ["Ru", "Ru", "Ru", "Ru", "Ru", "Ru", "Ru", "Ru", "Ru", "Ru", "Ru", "Ru", "Ru", "Ru", "Ru", "Ru", "Ru", "Ru", "Ru", "Ru", "Ru", "Ru", "Ru", "Ru", "Ru", "Ru", "Ru", "Ru", "Ru", "Ru", "Ru", "Ru", "Ru", "Ru", "Ru", "Ru", "Ru", "Ru", "Ru", "Ru", "O", "O", "O", "O", "O", "O", "O", "O", "O", "O", "O", "Ru", "Ru", "Ru", "Ru", "Ru", "Ru", "Ru", "Ru", "Ru", "Ru", "Ru", "Ru", "Ru", "Ru", "Ru", "Ru", "Ru", "Ru", "Ru", "Ru", "Ru", "Ru", "Ru", "Ru", "O", "O", "O", "O", "O", "O", "O", "O", "O", "O", "O", "O", "O"], "positions": [[2.697, 1.063, 2.0], [2.697, 5.315, 2.0], [5.394, 1.063, 2.0], [5.394, 5.315, 2.0], [8.091, 1.063, 2.0], [8.091, 5.315, 2.0], [0.0, 1.063, 2.0], [0.0, 5.315, 2.0], [4.045, 3.189, 2.779], [4.045, 7.441, 2.779], [6.742, 3.189, 2.779], [6.742, 7.441, 2.779], [9.44, 3.189, 2.779], [9.44, 7.441, 2.779], [1.348, 3.189, 2.779], [1.348, 7.441, 2.779], [4.049, 1.043, 4.325], [4.046, 5.327, 4.261], [6.739, 1.045, 4.329], [6.744, 5.326, 4.265], [5.389, 3.189, 5.057], [5.39, 7.439, 5.101], [8.1, 3.184, 5.053], [8.096, 7.447, 5.093], [5.392, 1.064, 6.698], [5.39, 5.335, 6.638], [8.092, 1.051, 6.698], [8.097, 5.347, 6.61], [6.755, 3.202, 7.256], [6.745, 7.385, 7.414], [9.431, 3.192, 7.273], [9.437, 7.391, 7.441], [6.711, 1.654, 9.252], [6.796, 5.102, 8.872], [9.446, 1.623, 9.276], [9.395, 5.111, 8.879], [8.094, 5.768, 12.309], [8.003, 7.782, 10.794], [-0.01, 4.029, 11.448], [0.08, 7.675, 10.849], [6.689, 3.457, 10.007], [4.087, 3.445, 10.008], [8.06, 1.246, 10.673], [5.401, 9.741, 10.731], [1.317, 8.092, 9.282], [8.087, 5.819, 10.323], [9.446, -0.453, 9.375], [0.022, 5.711, 10.318], [1.386, 7.431, 12.31], [9.403, 7.392, 12.149], [6.739, 4.538, 12.564], [9.443, 1.043, 4.325], [9.44, 5.327, 4.261], [12.133, 1.046, 4.329], [12.138, 5.327, 4.265], [10.783, 3.189, 5.057], [10.784, 7.439, 5.101], [13.494, 3.184, 5.053], [13.49, 7.447, 5.093], [10.786, 1.064, 6.698], [10.784, 5.335, 6.638], [13.486, 1.051, 6.697], [13.491, 5.347, 6.61], [12.149, 3.202, 7.256], [12.139, 7.385, 7.414], [14.825, 3.192, 7.273], [14.831, 7.391, 7.441], [12.105, 1.654, 9.252], [12.19, 5.102, 8.872], [14.84, 1.623, 9.276], [14.789, 5.111, 8.879], [13.488, 5.768, 12.309], [13.397, 7.782, 10.794], [5.384, 4.029, 11.448], [5.474, 7.675, 10.849], [12.083, 3.457, 10.007], [9.481, 3.445, 10.008], [13.454, 1.246, 10.673], [14.805, 4.506, 12.575], [10.795, 9.741, 10.731], [6.711, 8.092, 9.282], [13.481, 5.819, 10.323], [14.84, -0.453, 9.375], [5.416, 5.711, 10.318], [6.78, 7.431, 12.31], [14.797, 7.392, 12.148], [12.133, 4.538, 12.564], [9.411, 4.506, 12.575]], "held_atoms": [0, 1, 2, 3, 4, 5, 6, 7, 8, 9, 10, 11, 12, 13, 14, 15], "kicked_atoms": [36], "direction_of_the_kick": [0, 0, 1], "moves_of_over_0.2_Å_by_the_end_of_the_trial_at_12.13_eV": {"Ru 32": [0.04, 0.06, 0.21], "Ru 34": [0.0, 0.11, 0.2], "Ru 36": [-0.05, -0.82, 4.63], "Ru 38": [-0.41, 0.24, 0.45], "O 40": [0.03, 0.06, 0.35], "O 42": [0.03, -0.07, 0.2], "O 45": [-0.01, 0.22, -0.24], "O 47": [-0.13, 0.02, 0.22], "O 50": [0.09, -0.65, 0.64], "Ru 68": [-0.22, -0.05, 0.11], "Ru 70": [0.19, -0.07, 0.1], "Ru 73": [0.45, 0.19, 0.45], "O 76": [-0.01, 0.08, 0.38], "O 83": [0.09, 0.0, 0.24], "O 87": [-0.08, -0.4, 0.63]}}, "run_times": ["r²SCAN relaxation in VASP (88 atoms): 4,060 s on 32 vCPUs (Intel Xeon).", "single point in VASP (r²SCAN), 6 runs (87 to 88 atoms): 464 to 11,539 s each on 32 vCPUs (AMD EPYC, Intel Xeon).", "single points of a free atom or molecule in VASP, in several spin states (r²SCAN) (1 atoms): 631 s on 16 vCPUs (AMD EPYC).", "a leg of a r²SCAN trajectory in VASP, 23 runs (88 atoms): 2,745 to 12,042 s each on 32 vCPUs (AMD EPYC).", "single points in VASP (r²SCAN, r²SCAN+rVV10, PBEsol, RPBE), 2 runs (87 to 88 atoms): 894 to 1,996 s each on 32 vCPUs (AMD EPYC, Intel Xeon).", "single points of a free atom or molecule in VASP, in several spin states (r²SCAN, r²SCAN+rVV10, PBEsol, RPBE) (1 atoms): 620 s on 16 vCPUs (AMD EPYC).", "r²SCAN single point in VASP, with Bader's charges by critic2 (88 atoms): 572 s on 32 vCPUs (AMD EPYC)."]}